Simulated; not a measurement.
{"formula": "Cs5Au4Br", "space_group": "Immm", "property": "electric field gradients and quadrupole couplings", "method": {"name": "r²SCAN", "program": "dft", "known_error": "These runs use's own PAW data, which differ from the ground state's."}, "notes": ["The gradients are for atoms at rest. Vzz is the tensor's principal value of largest size. A coupling is the size of eQVzz/h, for the isotope's tabulated quadrupole moment Q (Stone, IAEA, INDC(NDS)-0833, 2021). A site's number counts its element's sites in the structure's order.", "Spin–orbit coupling is left out, which can move the gradients at and beside Au. In our tests it moved some heavy elements' by next to nothing, and Bi's in Bi₂Se₃ by over half.", "The remaining notes are on the crystal's structure and ground state.", "In an intermetallic compound, boride, carbide or silicide of a transition metal, the gap in r²SCAN can be too wide as well as too narrow."], "structure": {"cell": {"a": 5.145, "b": 7.282, "c": 25.798}, "sites": [["Cs", "2a", 0, 0, 0], ["Cs", "4i", 0, 0, 0.2001], ["Cs", "4i", 0, 0, 0.4001], ["Au", "4j", 0.5, 0, 0.1003], ["Au", "4j", 0.5, 0, 0.2996], ["Br", "2d", 0.5, 0, 0.5]], "relaxed_in": "r²SCAN", "starting_structure": "a calculated one from the Alexandria database"}, "values": {"sites": {"Cs1": {"Vzz_1e21_V_per_m2": -2.74, "asymmetry": 0.09, "isotope": "133Cs", "quadrupole_coupling_size_MHz": 0.227, "highest_NQR_line_MHz": 0.049}, "Cs2": {"Vzz_1e21_V_per_m2": 0.017, "asymmetry": 0.06, "isotope": "133Cs", "quadrupole_coupling_size_MHz": 0.0014, "highest_NQR_line_MHz": 0.0003}, "Cs3": {"Vzz_1e21_V_per_m2": 1.44, "asymmetry": 0.06, "isotope": "133Cs", "quadrupole_coupling_size_MHz": 0.119, "highest_NQR_line_MHz": 0.026}, "Au1": {"Vzz_1e21_V_per_m2": -0.044, "asymmetry": 0.23, "Vzz_axis": "along a", "isotope": "197Au", "quadrupole_coupling_size_MHz": 0.579, "highest_NQR_line_MHz": 0.292}, "Au2": {"Vzz_1e21_V_per_m2": 0.081, "asymmetry": 0.22, "Vzz_axis": "along c", "isotope": "197Au", "quadrupole_coupling_size_MHz": 1.07, "highest_NQR_line_MHz": 0.538}, "Br": {"Vzz_1e21_V_per_m2": -0.108, "asymmetry": 0.5, "isotope": "79Br", "quadrupole_coupling_size_MHz": 0.809, "highest_NQR_line_MHz": 0.421}}}, "ground_state": {"method": "r²SCAN", "program": "dft", "energy_above_hull_meV_per_atom": 53, "magnetic_order": "none"}, "notes_on_the_results": {"notes": ["By Löwdin's projections in the DFT code, Au1's d orbitals hold 9.84 electrons, and dxy + dx²−y² − (dxz + dyz)/2 − dz² is 0.00, with z along the axis of Vzz; Au2's d orbitals hold 9.84 electrons, and dxy + dx²−y² − (dxz + dyz)/2 − dz² is 0.00, with z along the axis of Vzz. These counts move charge from anions to cations, so they compare only between sites with like neighbours, and to about 0.03 electron. A positive imbalance makes Vzz more positive, but uneven p orbitals, which aren't counted, often outweigh it.", "The gradient at Au1 and Au2 is less sure than the known error says. Those of linear gold(I) were 11 to 38% too small, and those of square-planar gold(III) up to 1.9 mm/s off, most of all where the measured one is near zero."]}, "run_times": {"this_property": ["r²SCAN single point with electric field gradients (10 atoms, 80 k-points): 15 s on 4 vCPUs (Intel Xeon).", "r²SCAN single point (10 atoms, 80 k-points): 47 s on 4 vCPUs (Intel Xeon).", "Together these used 4.1 vCPU-minutes."]}}